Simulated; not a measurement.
{"property": "formation energy and charge levels of a defect in a 2D semiconductor or insulator", "host": "monolayer GeSe (puckered)", "formula": "GeSe", "defect": "an adatom of Cu", "symbol": "Cu_ad", "series": ["Adatoms on monolayer GeSe, with what is put in changing", "Monolayers with Cu as an adatom, with the host changing"], "method": "Plane-wave PAW DFT in our DFT code, on a free-standing monolayer that repeats only in its plane, with no symmetry and no vibrations. r²SCAN+rVV10 made 110 rough relaxations in a cell of 48 sites at one k-point, from different sites, remade bonds, random moves and net spins, and from the lowest neutral shapes among 120 relaxations in a learned potential. The search had no starts from the learned potential PET-MAD. In 3,051 other cases its starts gave a neutral form over 0.1 eV (4% of a typical gap) below the other first starts' in 1.0%, and such a form of another defect in 2.4%. That test covered only neutral states. r²SCAN+rVV10 relaxed the lowest few at each charge in the main cell of 100 sites at Γ, and HSE06, which has no dispersion here, relaxed the lowest few of those, and each charge's shape at the next. r²SCAN+rVV10 also tried HSE06's lowest. rev-vdW-DF2 relaxed only r²SCAN+rVV10's lowest, or failing that HSE06's. Each of these three functionals has its own lattice, which is held. Forces were brought under 0.025 eV/Å. The charges from −2 to +2 were tried. The screened hybrid is a single point on HSE06's structure. It is r²SCAN with a share of exact exchange that follows the sheet's calculated screening, from 8% at short range to 100% at long range. Spin–orbit coupling is only in the values that name it, which are single points with any moment along the normal. Each listed charge's lowest state in the main cell was tested by our DFT code's search for lower electronic states. A charged cell is corrected to a lone defect by our own form of the dielectric-slab correction (after Komsa and others, Phys. Rev. X 4, 031044), with r²SCAN+rVV10's static polarisabilities and the far atoms' potentials.", "lab_check_and_known_error": "This kind missed its lab check for levels, sites and ionisation energies, and passed it for the type of doping. The levels were measured by tunnelling in Mo and W dichalcogenides on substrates, while these sheets are free, and are themselves uncertain by 0.1 to 0.35 eV. With spin–orbit shifts added, HSE06's one-electron levels missed 21 measured depths by 0.30 eV on average (14% of the gap, against a mark of 10%), mostly by being shallower, and ordered 87% of clearly different pairs rightly. Its charge transition levels missed 12 by 0.29 eV (15%), the screened hybrid's by 0.27 (14%), and both ordered only 55% rightly. HSE06 had the measured type of doping in 24 of 26 cases, and the site, shape or spin in 10 of 14, some of them measured on thicker crystals, and two hosts' ionisation energies missed by 3% on average. Before doubtful measurements were set aside those were 25 of 29, 10 of 15 and, for three hosts, 6%. No formation energy was checked against a measurement. In r²SCAN+rVV10, and mostly in Mo and W dichalcogenides, a cell about twice as large moved formation energies and levels by 0.02 eV on average (under 1% of the mean energy or gap), though a shallow carrier's can move by 0.2. In that functional VASP repeated 49 formation energies to 0.02 eV on average (0.7% of their mean size), and 99 levels to under 0.01 eV (0.3% of the gap). In 59 cases from across this kind, a search with three times the starts found an HSE06 state that was over 0.1 eV lower (4% of a typical gap) at 10 of 195 charges, by up to 0.85 eV, though at none in a Mo or W dichalcogenide.", "definitions": "A defect counts as named while its guests stay near their sites and no other atom leaves its own by most of a bond. Other defects of the same atoms, such as swaps, weren't searched in full. Charge transition levels are thermodynamic, between the lowest shapes and spins found at each charge, and include the weakly screened energy of charging a sheet in vacuum. Of the band gaps, only the screened hybrid's and G₀W₀'s have that energy too, so a level just beyond another method's edge (a negative depth) can be inside a free sheet's gap. The screened hybrid's depths can be a few tenths of an eV too large, as its gap is mostly wider than G₀W₀'s and lacks spin–orbit coupling. A substrate or a dielectric would narrow the gap, and make donors and acceptors shallower. A carrier spreads over the cell if its mean weight on the outer half of the atoms is over 60% of that on all. A charge that is only such a carrier isn't counted, and a method that doesn't hold a charge has no value for its levels. A defect that is positive at mid-gap acts as a donor, and one that is negative as an acceptor, while a neutral one may still be a deep trap. There two charges are given where a level lies within 0.1 eV, and a neutral defect's spread carrier counts as given up. The screening length is 2π times the in-plane polarisability. One-electron levels are Kohn–Sham eigenvalues above that method's valence band, aligned by the far atoms with no charge correction. They're among the ten bands on either side of the last filled one, less those that spread over the cell. Without spin or spin–orbit coupling each holds two electrons. HSE06's solid reservoirs have r²SCAN+rVV10's cells, which are scaled to its own minimum unless they hold layers, chains or molecules. In a limit that is rich in one of the host's elements, the monolayer sets the other's, and no further compound is considered. A method in which the monolayer is unstable against its elements has no such limits. Heights count from the bent sheet, and nearest atoms are in Å from the defect's middle, with z along the normal. Moments are Hirshfeld's. A small v is a vacancy.", "notes": ["Cu_ad(0) ended with another shape in rev-vdW-DF2 than it started with.", "At the charge +2, r²SCAN+rVV10 didn't hold a further hole at the defect.", "At the charge -1 the atoms ended as another defect than HSE06's, or didn't settle, in rev-vdW-DF2, so those values are left out.", "In r²SCAN+rVV10 the level to the charge -2 lies well inside the conduction band, and isn't listed."], "host_values": {"lattice_constants_Å": {"HSE06": [3.798, 4.605], "r²SCAN+rVV10": [3.765, 4.633], "rev-vdW-DF2": [3.96, 4.285]}, "bonds_in_HSE06_Å": {"Ge–Se": [2.52, 2.57]}, "band_gap_eV": {"HSE06": 1.91, "screened hybrid": 2.65, "r²SCAN+rVV10": 1.61, "rev-vdW-DF2": 1.19, "r²SCAN+rVV10 with spin–orbit coupling": 1.57, "G₀W₀ from r²SCAN, on HSE06's structure": 2.65}, "valence_band_from_the_vacuum_eV": {"HSE06": -5.12, "screened hybrid": -5.51, "r²SCAN+rVV10": -4.99, "rev-vdW-DF2": -4.71, "r²SCAN+rVV10 with spin–orbit coupling": -4.97}, "static_screening_length_in_r²SCAN+rVV10_Å": 46.0, "carriers_trapped_by_the_perfect_sheet": {"about": "In the same cells and methods, the sheet with no defect was searched for a pair of holes or of electrons that traps itself, from joined atoms and broken bonds, and in HSE06 for a single carrier, from a few distortions. A positive depth means that they are lower trapped than in the band, and a negative one that the state is metastable. No barrier to trapping was calculated, and none of this was checked against a measurement.", "states": [{"carriers": "an electron", "structure_in_HSE06": "No bond is made or broken. The largest moment is 0.23 μB, on Ge.", "transition": "(0/-1)", "below_the_conduction_band_eV": {"HSE06": -0.34, "screened hybrid": 0.04}}, {"carriers": "two electrons", "structure_in_HSE06": "Of the host's atoms, these have drawn together: Ge–Ge from 3.94 to 2.61 Å, Ge–Se from 3.45 to 2.61 Å and Ge–Se from 3.45 to 2.74 Å. Of the host's atoms, these have drawn apart: Ge–Se from 2.57 to 3.12 Å, Ge–Se from 2.57 to 3.16 Å and Ge–Se from 2.57 to 3.47 Å. The sheet bends by 0.3 Å across the cell.", "transition": "(0/-2)", "below_the_conduction_band_eV": {"HSE06": -0.17, "screened hybrid": 0.22, "r²SCAN+rVV10": -0.33}}]}, "formation_energy_eV_per_formula_unit": {"HSE06": -0.36, "r²SCAN+rVV10": -0.17, "rev-vdW-DF2": -0.29}}, "formation_energy_when_neutral_eV": {"caution": "Some of these results are doubtful; see the notes after them.", "from fcc Cu": {"HSE06": 1.21, "r²SCAN+rVV10": 1.38, "rev-vdW-DF2": 1.4}, "notes_on_the_results": {"caution": ["In HSE06 the neutral adatom has moved one of the sheet's atoms 1.5 Å off its site, so this isn't a plain adatom's value. In rev-vdW-DF2 a carrier spreads over the cell, unlike in HSE06."]}}, "energy_released_as_the_free_neutral_atom_joins_the_sheet_eV": {"HSE06": 1.87, "r²SCAN+rVV10": 2.76, "rev-vdW-DF2": 2.19}, "charge_with_the_Fermi_level_at_mid_gap": {"HSE06": "-1", "screened hybrid": "-1", "r²SCAN+rVV10": "-1"}, "charges_stable_within_the_gap": {"HSE06": [1, -1], "screened hybrid": [1, 0, -1]}, "charge_transition_levels": [{"transition": "(+1/0)", "caution": "Some of these results are doubtful; see the notes after them.", "from_the_vacuum_eV": {"HSE06": -4.3, "screened hybrid": -4.5, "r²SCAN+rVV10": -4.63, "rev-vdW-DF2": -4.35, "r²SCAN+rVV10 with spin–orbit coupling": -4.64}, "above_the_valence_band_eV": {"HSE06": 0.81, "screened hybrid": 1.02, "r²SCAN+rVV10": 0.36, "rev-vdW-DF2": 0.36, "r²SCAN+rVV10 with spin–orbit coupling": 0.33}, "below_the_conduction_band_eV": {"HSE06": 1.1, "screened hybrid": 1.64, "r²SCAN+rVV10": 1.25, "rev-vdW-DF2": 0.83, "r²SCAN+rVV10 with spin–orbit coupling": 1.24}, "notes_on_the_results": {"caution": ["In HSE06 the neutral adatom has moved one of the sheet's atoms 1.5 Å off its site, so this level may join two forms. In rev-vdW-DF2 a carrier spreads over the cell, unlike in HSE06. In HSE06 the charge 0 is never the lowest (negative U)."]}}, {"transition": "(0/-1)", "caution": "Some of these results are doubtful; see the notes after them.", "from_the_vacuum_eV": {"HSE06": -4.31, "screened hybrid": -4.38, "r²SCAN+rVV10": -4.31, "r²SCAN+rVV10 with spin–orbit coupling": -4.31}, "above_the_valence_band_eV": {"HSE06": 0.81, "screened hybrid": 1.13, "r²SCAN+rVV10": 0.67, "r²SCAN+rVV10 with spin–orbit coupling": 0.66}, "below_the_conduction_band_eV": {"HSE06": 1.1, "screened hybrid": 1.52, "r²SCAN+rVV10": 0.93, "r²SCAN+rVV10 with spin–orbit coupling": 0.91}, "notes_on_the_results": {"caution": ["In HSE06 the neutral adatom has moved one of the sheet's atoms 1.5 Å off its site, so this isn't a plain adatom's value. In HSE06 the charge 0 is never the lowest (negative U)."]}}, {"transition": "(+1/-1)", "from_the_vacuum_eV": {"HSE06": -4.31, "screened hybrid": -4.44, "r²SCAN+rVV10": -4.47, "r²SCAN+rVV10 with spin–orbit coupling": -4.48}, "above_the_valence_band_eV": {"HSE06": 0.81, "screened hybrid": 1.08, "r²SCAN+rVV10": 0.51, "r²SCAN+rVV10 with spin–orbit coupling": 0.49}, "below_the_conduction_band_eV": {"HSE06": 1.1, "screened hybrid": 1.58, "r²SCAN+rVV10": 1.09, "r²SCAN+rVV10 with spin–orbit coupling": 1.07}}], "agreement_of_the_methods": "HSE06, r²SCAN+rVV10 and rev-vdW-DF2 agree on the sign of the formation energy from the elements, and span 0.19 eV, or 14% of the largest. HSE06, screened hybrid and r²SCAN+rVV10 agree on its charge at mid-gap. From the vacuum, the 4 functionals' (+1/0) levels span 0.33 eV, or 17% of HSE06's gap. From the vacuum, the 3 functionals' (0/-1) levels span 0.07 eV, or 4% of HSE06's gap. From the vacuum, the 3 functionals' (+1/-1) levels span 0.16 eV, or 8% of HSE06's gap.", "states": [{"charge": 1, "method": "HSE06", "net_spin_μB": 0, "structure": "One Cu lies 0.81 Å beyond the sheet's outer plane of atoms, in a hollow, with 1 Ge at 2.32 Å and 2 Se at 2.41 Å.", "Bader_charges_e": ["Cu +0.32"], "one_electron_levels_in_the_gap_eV": {"HSE06": [], "r²SCAN+rVV10 with spin–orbit coupling": ["1.45 (×2): empty"]}, "charge_correction_eV": 0.6, "nearest_atoms": ["Cu 0.00 0.00 2.10", "Ge 0.00 -2.13 1.18", "Se 1.89 1.18 1.19", "Se -1.89 1.17 1.18", "Ge 0.00 2.99 1.20", "Se 0.00 -1.35 -1.18", "Ge 1.89 0.43 -1.26", "Ge -1.89 0.43 -1.26"], "next_states_found": [{"higher_by_eV": {"HSE06": 0.08}, "net_spin_μB": 0, "structure": "One Cu lies 0.95 Å beyond the sheet's outer plane of atoms, in a hollow, with 1 Se at 2.33 Å and 2 Ge at 2.42 Å."}, {"higher_by_eV": {"HSE06": 0.62}, "net_spin_μB": 0, "structure": "One Se lies 1.28 Å outwards and 0.79 Å sideways from a site of Se, with 1 Cu at 2.30 Å and 2 Ge at 2.54 Å. From it, that site's other neighbours are 1 Ge at 3.62 Å. One Cu lies 0.59 Å outwards and 1.33 Å sideways from a site of Se, with 1 Se at 2.30 Å and 3 Ge at 2.49 (×2) and 2.50 Å. The sheet bends by 0.5 Å across the cell."}]}, {"charge": 0, "method": "HSE06", "net_spin_μB": 1, "structure": "One Se lies 1.30 Å outwards and 0.84 Å sideways from a site of Se, with 1 Cu at 2.30 Å and 2 Ge at 2.53 Å. From it, that site's other neighbours are 1 Ge at 3.96 Å. One Cu lies 0.34 Å outwards and 1.16 Å sideways from a site of Se, with 1 Se at 2.30 Å and 3 Ge at 2.44 and 2.52 (×2) Å. The sheet bends by 0.5 Å across the cell.", "largest_moments_μB": ["Ge 0.33", "Se 0.12", "Se 0.12", "Ge 0.08", "Ge 0.08", "Cu 0.07"], "Bader_charges_e": ["Se -0.73", "Cu +0.12"], "one_electron_levels_in_the_gap_eV": {"HSE06": ["0.24: up, filled, 48% on Se, 46% on Ge, 6% on Cu", "0.96: down, empty, 53% on Ge, 38% on Se, 9% on Cu"], "r²SCAN+rVV10 with spin–orbit coupling": ["0.21: filled", "0.59: empty"]}, "nearest_atoms": ["Se 0.00 0.95 -2.67", "Cu 0.00 -1.05 -1.52", "Ge 0.00 -0.75 0.90", "Ge 1.71 -2.79 -0.89", "Ge -1.71 -2.79 -0.89", "Ge -2.14 1.99 -1.81", "Ge 2.14 1.99 -1.81", "Se -1.83 2.36 0.68", "Se 1.83 2.36 0.68", "Se 0.00 -4.65 -0.84", "Se -3.70 -0.08 -1.29", "Se 3.70 -0.08 -1.29", "Se 1.93 -2.26 1.52", "Se -1.93 -2.26 1.53"], "next_states_found": [{"higher_by_eV": {"HSE06": 0.62}, "net_spin_μB": 1, "structure": "One Cu lies 0.80 Å beyond the sheet's outer plane of atoms, in a hollow, with 1 Ge at 2.32 Å and 2 Se at 2.41 Å."}]}, {"charge": -1, "method": "HSE06", "net_spin_μB": 0, "structure": "One Se lies 1.33 Å outwards and 0.93 Å sideways from a site of Se, with 1 Cu at 2.30 Å and 2 Ge at 2.54 Å. From it, that site's other neighbours are 1 Ge at 4.17 Å. One Cu lies 0.15 Å outwards and 0.93 Å sideways from a site of Se, with 1 Se at 2.30 Å and 3 Ge at 2.42 and 2.50 (×2) Å. The sheet bends by 0.5 Å across the cell.", "Bader_charges_e": ["Se -0.75", "Cu +0.01"], "one_electron_levels_in_the_gap_eV": {"HSE06": [], "r²SCAN+rVV10 with spin–orbit coupling": []}, "charge_correction_eV": 0.58, "nearest_atoms": ["Se 0.00 0.93 -2.75", "Cu 0.00 -0.93 -1.40", "Ge 0.00 -0.85 1.02", "Ge -1.65 -2.76 -0.96", "Ge 1.65 -2.76 -0.96", "Ge -2.18 1.89 -1.88", "Ge 2.18 1.89 -1.88", "Se -1.84 2.29 0.58", "Se 1.84 2.29 0.58", "Se -3.74 -0.17 -1.33", "Se 3.73 -0.17 -1.33", "Se 1.95 -2.40 1.46", "Se 0.00 -4.66 -0.92", "Se -1.95 -2.39 1.46"]}], "lowest_neutral_shapes_of_the_search": [{"method": "r²SCAN+rVV10, roughly, in the small cell", "above_the_lowest_eV": 0.0, "net_spin_μB": 1, "structure": "One Se lies 1.24 Å outwards and 0.84 Å sideways from a site of Se, with 1 Cu at 2.29 Å and 2 Ge at 2.53 Å. From it, that site's other neighbours are 1 Ge at 3.92 Å. One Cu lies 0.25 Å outwards and 1.15 Å sideways from a site of Se, with 1 Se at 2.29 Å and 3 Ge at 2.40 and 2.46 (×2) Å. The sheet bends by 0.3 Å across the cell."}, {"method": "r²SCAN+rVV10, roughly, in the small cell", "above_the_lowest_eV": 0.48, "net_spin_μB": 1, "structure": "One Cu lies 0.26 Å beyond the sheet's outer plane of atoms, in a hollow, with 2 Se at 2.25 Å and 2 Ge at 2.48 and 2.63 Å. Of the host's atoms, these have drawn apart: Ge–Se from 2.56 to 3.78 Å."}, {"method": "r²SCAN+rVV10, roughly, in the small cell", "above_the_lowest_eV": 0.49, "net_spin_μB": 1, "structure": "One Cu lies 1.01 Å beyond the sheet's outer plane of atoms, in a hollow, with 1 Se at 2.31 Å and 2 Ge at 2.40 Å."}, {"method": "r²SCAN+rVV10, roughly, in the small cell", "above_the_lowest_eV": 0.61, "net_spin_μB": 1, "structure": "One Cu lies 0.96 Å beyond the sheet's outer plane of atoms, in a hollow, with 2 Ge at 2.33 and 2.64 Å and 2 Se at 2.41 Å."}], "run_times": ["r²SCAN+rVV10 single point in our DFT code (48 atoms): 20 s on 4 vCPUs (AMD EPYC).", "r²SCAN+rVV10 rough relaxations of the search, up to eight in turn, in our DFT code, 20 runs (49 atoms): 188 to 8,666 s each on 4 vCPUs (AMD EPYC 9755).", "relaxations with a learned potential, and not DFT (49 atoms): 5 s on one shared H100.", "r²SCAN+rVV10 single point in our DFT code, 5 runs (100 to 101 atoms): 39 to 174 s each on 16 vCPUs (AMD EPYC, AMD EPYC 9755).", "r²SCAN+rVV10 relaxation in our DFT code, 8 runs (101 atoms): 187 to 618 s each on 16 vCPUs (AMD EPYC 9755).", "HSE06 single point in our DFT code (100 atoms): 10 s on one H200.", "HSE06 relaxation in our DFT code, 8 runs (101 atoms): 15 to 28 s each on one H100.", "HSE06 search for a lower electronic state in our DFT code, 4 runs (101 atoms): 35 to 43 s each on one H100.", "r²SCAN+rVV10 search for a lower electronic state in our DFT code, 4 runs (101 atoms): 394 to 487 s each on 16 vCPUs (AMD EPYC 9755).", "screened hybrid single point in our DFT code (100 atoms): 30 s on one H200.", "screened hybrid single point with a search for a lower electronic state in our DFT code, 3 runs (101 atoms): 48 to 105 s each on one H100.", "rev-vdW-DF2 single point in our DFT code (100 atoms): 35 s on 16 vCPUs (AMD EPYC).", "rev-vdW-DF2 relaxation with a search for a lower electronic state in our DFT code, 3 runs (101 atoms): 125 to 359 s each on 16 vCPUs (AMD EPYC 9755, Intel Xeon 6975P-C).", "r²SCAN+rVV10 spin–orbit single point in our DFT code (100 atoms): 13 s on one H200.", "r²SCAN+rVV10 spin–orbit single point with a search for a lower electronic state in our DFT code, 3 runs (101 atoms): 19 to 34 s each on one H100."]}